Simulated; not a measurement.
{"series": "Guests put into the same voids of amorphous TiSi, in which only the guest changes", "guest": "Na", "host": "amorphous TiSi", "what": "One extra Na atom, put in turn into each cell's roomiest void and the roomiest that lies 4.5 Å or more from that, and the lowest way that was found out of the place in which it comes to rest. That can be the site of a host atom, which it has pushed away. These are single hops, often uphill or with neighbours moving too, and not a path across the film.", "method": "Plane-wave PAW DFT in our DFT code, in neutral cells at the host's own lattice, with a Gaussian smearing of 0.1 eV and no vibrational terms. r²SCAN relaxed the atoms to about 0.025 eV/Å, and ran climbing-image elastic bands to 0.06, at the one k-point (¼, ¼, ¼) and without the program's default test that a top has only one unstable direction. Its energies are single points with a search for lower electronic states, on a shifted 2×2×2 mesh, with a smooth cutoff centred on 510 eV, and are extrapolated to no smearing. PBEsol and RPBE have the same structures, scaled to the host's volume in that functional, with no relaxation or search of their own, so a very low barrier can come out negative. They start from r²SCAN's state, or for a foreign guest from V to Ni afresh, with a moment on it.", "search": "The learned potential PET-MAD-S 1.6 let the guest fall, up to six times, to any lower state that it found within 2 Å or behind a barrier under 0.3 eV. It then pulled it in up to 16 directions until it rested in a well 2 Å or more away, and relaxed up to six of those paths. r²SCAN ran up to four of the lowest. From r²SCAN's start, another learned potential then made bands to up to 32 points around the guest, and r²SCAN ran up to three of the lowest. Where r²SCAN met a lower start, both searches proposed again from there, for up to six rounds in all. r²SCAN's lowest band from the last start that moves the guest 1.8 Å or more is given, with any that ends in a well preferred.", "definitions": "The solution energy is the cell's with the guest, less the host's and that of an atom of the guest's element. Where the host relaxed to a lower state once the guest was taken out, that state is the reference (host_settled_by_eV). The barrier is the path's top over its start, and the top over the element is the sum of those two. Any settling of the glass along the path counts in its top and end. An element's reference is its crystal, relaxed in each functional: body-centred cubic Na. A rate is (kT/h) exp(−barrier/kT), with that prefactor assumed, for a guest that is already at the start. It ignores the hop back, and so is no rate of diffusion. Neighbours lie within 0.45 Å of the sum of the two covalent radii. Charges and volumes are Bader's, and are null where the program warned of unstable basins at or beside the guest, and for Be, whose charges proved erratic. Moments are Hirshfeld's, and in a host that is otherwise no magnet a small one on the cell alone may be an artefact. atoms_near lists those within 3.6 Å of the guest, by their x, y and z from it in Å. band is at the one k-point, and gives each image's distance of the guest from its start in Å, and its energy in eV. Of the other bands, an unfinished one was usually stopped as too high, so its top is no saddle, and one to no well ends under 0.05 eV below its top. band's_warnings are the program's own codes. estimated_change_at_a_relaxed_volume_eV comes from the pressures and the bulk modulus, and isn't included in any value.", "lab_check": "This missed its check. It rests on three loose measurements of Cu's activation energy, with a mark of 25% on average. The last probably includes the energy of solution, and our mean top over the element is 58% under it. We found no value that we could use for amorphous Ta–N, Ta–Si–N, Ti–Si–N, W–N or a carbide. In 32 scored cases in metallic glasses the same barrier was on average 53% off, and too low in all. So these single hops' barriers and rates shouldn't be taken for those of long-range diffusion. No solution energy was checked.", "known_errors": "Sites differ, so in nitrides and carbides a case's mean solution energy has a standard error of about 0.24 eV (34% of its typical size), and its mean barrier one of 0.23 eV (18%). In other hosts those are 0.16 eV (26%) and 0.18 eV (16%). A missed path leaves a barrier too high, and a missed site leaves a solution energy too high and usually its barrier too low. A settling of the glass that no run exposed counts as binding, and leaves a solution energy too low. The later rounds of the search lowered the first round's top by over 0.1 eV in 161 of 791 voids. In 5% of hops the motion across the top is chiefly the host's, so the barrier of the guest's own step may differ. In 15 cases, a search twice as hard from another seed moved 90 solution energies by a mean of 0.24 eV (31% of their mean size): 22 down and 14 up by over 0.1 eV, and at worst by 2.0. It moved 88 barriers by a mean of 0.29 eV (22% of their mean size): 22 down and 24 up by over 0.1 eV, and at worst by 2.5. It moved those 15 cases' mean barriers by a mean of 0.16 eV (12% of their mean size). Going from the one k-point to the mesh moved 1309 barriers of voids and vacancies by a mean of 0.05 eV (5% of their mean size), and a 3×3×3 mesh then moved 16 voids' barriers by a mean of 0.02 eV (1% of their mean size). VASP's r²SCAN, on the same structures, differed from 23 barriers by a mean of 0.005 eV (0.5% of their mean size). The test of a top's order left 13 voids' barriers unchanged, 12 of them in metallic glasses. Three more, in trial cells of nitrides, gave no comparison, as the repeat found a lower start. No larger cell was tried.", "the_host": {"cells": "3 periodic cells with no surface, chosen from four or five for a low energy and no strong Bragg peak, though so small a cell can be partly ordered or demixed. Learned potentials quenched them from the melt (NEP89, under 1 GPa, at about 2, 10 and 30 K/ps). The learned PET-MAD-S 1.6 annealed each briefly and kept whichever of 450 or more local disturbances, swaps of unlike atoms among them, lowered it, and r²SCAN relaxed it to about zero stress. Such a glass can still settle further, and a deposited film can be more porous, less pure or crystalline.", "atoms_in_a_cell": {"Si": 54, "Ti": 54}, "in_r²SCAN_without_spin": {"density_g_cm3": 4.21, "one_cell's_rough_bulk_modulus_GPa": 140, "states_at_the_Fermi_level_per_eV_and_atom": 0.58, "mean_Bader_charges_e": {"Si": -1.16, "Ti": 1.16}}}, "over_the_voids": {"solution_energy_eV": {"count": 6, "mean": {"r²SCAN": 1.78, "PBEsol": 2.01, "RPBE": 1.91}, "r²SCAN's_range": [1.15, 2.26], "r²SCAN's_standard_error": 0.15, "methods'_agreement_beyond_0.05_eV": {"on_each_member's_sign": {"agree": 6, "disagree": 0}, "on_each_pair's_order": {"agree": 13, "disagree": 2}}}, "barrier_eV": {"count": 6, "mean": {"r²SCAN": 1.6, "PBEsol": 1.53, "RPBE": 1.46}, "r²SCAN's_range": [1.14, 2.59], "r²SCAN's_standard_error": 0.21, "methods'_agreement_beyond_0.05_eV": {"on_each_member's_sign": {"agree": 6, "disagree": 0}, "on_each_pair's_order": {"agree": 12, "disagree": 1, "too_close_to_tell": 2}}}, "top_over_the_element_eV": {"count": 6, "mean": {"r²SCAN": 3.38, "PBEsol": 3.55, "RPBE": 3.37}, "r²SCAN's_range": [2.9, 3.74], "r²SCAN's_standard_error": 0.12, "methods'_agreement_beyond_0.05_eV": {"on_each_member's_sign": {"agree": 6, "disagree": 0}, "on_each_pair's_order": {"agree": 12, "disagree": 0, "too_close_to_tell": 3}}}}, "voids": [{"cell": 1, "solution_energy_eV": {"r²SCAN": 1.66, "PBEsol": 1.92, "RPBE": 1.83}, "barrier_eV": {"r²SCAN": 1.25, "PBEsol": 1.11, "RPBE": 1.12}, "top_over_the_element_eV": {"r²SCAN": 2.9, "PBEsol": 3.03, "RPBE": 2.95}, "end_over_start_eV": {"r²SCAN": 0.91, "PBEsol": 0.83, "RPBE": 0.81}, "log10_of_the_hop's_rate_per_s": {"100 °C": {"r²SCAN": -3.9, "PBEsol": -2.1, "RPBE": -2.3, "spread": 1.8}, "400 °C": {"r²SCAN": 3.8, "PBEsol": 4.8, "RPBE": 4.7, "spread": 1.0}}, "host_settled_by_eV": {"r²SCAN": 0.14}, "in_r²SCAN": {"start's_distance_from_the_void_Å": 1.8, "at_the_start": {"neighbours": {"Si": {"count": 7, "shortest_Å": 2.59, "mean_Å": 2.8}, "Ti": {"count": 7, "shortest_Å": 2.75, "mean_Å": 3.28}}, "charge_e": 0.76, "volume_Å³": 7.2, "moment_μB": 0.0, "atoms_near": "Si -2.53 -0.40 0.33; Si -0.65 0.12 2.53; Si 2.50 0.57 -0.65; Si 0.88 2.50 -0.01; Ti 0.64 -2.56 -0.75; Si -1.51 -2.46 0.46; Ti 0.89 1.53 -2.42; Si 2.42 -1.45 1.06; Ti -1.66 -1.66 -2.06; Si 0.93 -0.96 -2.86; Ti -1.47 2.74 -1.12; Si -1.72 0.81 -2.76; Ti -2.59 1.72 1.63"}, "host_atoms_displaced_over_1_Å_at_the_start": {"Si": 1, "Ti": 3}, "rise_in_the_cell's_pressure_on_insertion_GPa": 2.05, "estimated_change_at_a_relaxed_volume_eV": {"solution_energy": -0.19, "barrier": 0.02}, "at_the_top": {"neighbours": {"Si": {"count": 6, "shortest_Å": 2.46, "mean_Å": 2.59}, "Ti": {"count": 7, "shortest_Å": 2.74, "mean_Å": 3.26}}, "charge_e": 0.72, "volume_Å³": 6.6, "moment_μB": 0.0, "atoms_near": "Si 1.21 -0.55 -2.06; Si -0.41 2.22 -1.00; Si -1.93 -0.39 1.50; Si 1.46 -2.13 0.14; Ti 0.82 -0.92 2.44; Si 2.05 1.73 0.70; Si -2.38 -0.45 -1.42; Ti -0.91 1.99 1.81; Ti -0.54 -2.64 -1.62; Ti -0.40 0.98 -3.28; Ti 3.42 -0.24 -0.72; Ti 2.01 2.34 -1.79"}, "moving_most_across_the_top": "the guest", "at_the_end": {"neighbours": {"Si": {"count": 6, "shortest_Å": 2.53, "mean_Å": 2.68}, "Ti": {"count": 7, "shortest_Å": 2.54, "mean_Å": 3.09}}, "charge_e": 0.72, "volume_Å³": 6.7, "moment_μB": 0.0}, "jump_Å": 2.73, "neighbours_left_behind": 8, "other_atoms_that_moved_over_1_Å": ["Si 1.8", "Si 1.5", "Ti 1.0"], "band": [[0.0, 0.0], [0.3, 0.17], [0.6, 0.54], [0.9, 0.95], [1.2, 1.22], [1.6, 1.31], [2.1, 1.17], [2.6, 0.99], [2.7, 0.89]], "other_bands'_tops_eV": ["1.31", "2.38 (unfinished)", "2.47 (unfinished)"], "moved_with_spin": false, "rise_in_the_cell's_pressure_from_start_to_top_GPa": -0.1}}, {"cell": 1, "took_the_site_of_a_host_atom": "Si", "solution_energy_eV": {"r²SCAN": 1.88, "PBEsol": 2.19, "RPBE": 2.0}, "barrier_eV": {"r²SCAN": 1.5, "PBEsol": 1.32, "RPBE": 1.39}, "top_over_the_element_eV": {"r²SCAN": 3.37, "PBEsol": 3.51, "RPBE": 3.39}, "end_over_start_eV": {"r²SCAN": 0.74, "PBEsol": 0.91, "RPBE": 0.72}, "log10_of_the_hop's_rate_per_s": {"100 °C": {"r²SCAN": -7.3, "PBEsol": -5.0, "RPBE": -5.8, "spread": 2.3}, "400 °C": {"r²SCAN": 2.0, "PBEsol": 3.2, "RPBE": 2.8, "spread": 1.2}}, "in_r²SCAN": {"start's_distance_from_the_void_Å": 1.1, "at_the_start": {"neighbours": {"Si": {"count": 5, "shortest_Å": 2.66, "mean_Å": 2.76}, "Ti": {"count": 7, "shortest_Å": 2.8, "mean_Å": 3.12}}, "charge_e": 0.74, "volume_Å³": 7.4, "moment_μB": 0.0, "atoms_near": "Si -0.50 2.61 -0.14; Si 0.28 1.96 1.88; Si -0.33 -1.55 2.27; Si 1.53 -0.37 -2.29; Ti 0.39 -2.74 -0.46; Si 2.64 1.04 -0.50; Ti -1.02 -0.28 -2.69; Ti -2.24 -1.95 0.53; Ti -2.20 1.45 1.63; Ti 2.32 0.23 2.08; Si -3.10 0.27 -0.85; Ti 1.04 2.25 -2.10; Si 1.99 -2.26 1.48"}, "host_atoms_displaced_over_1_Å_at_the_start": {"Si": 2}, "rise_in_the_cell's_pressure_on_insertion_GPa": 2.26, "estimated_change_at_a_relaxed_volume_eV": {"solution_energy": -0.18, "barrier": 0.03}, "at_the_top": {"neighbours": {"Si": {"count": 6, "shortest_Å": 2.54, "mean_Å": 2.68}, "Ti": {"count": 4, "shortest_Å": 2.45, "mean_Å": 2.75}}, "charge_e": 0.71, "volume_Å³": 6.7, "moment_μB": 0.0}, "moving_most_across_the_top": "the guest", "at_the_end": {"neighbours": {"Si": {"count": 6, "shortest_Å": 2.57, "mean_Å": 2.81}, "Ti": {"count": 8, "shortest_Å": 2.66, "mean_Å": 3.23}}, "charge_e": 0.74, "volume_Å³": 7.3, "moment_μB": 0.0}, "jump_Å": 2.65, "neighbours_left_behind": 5, "other_atoms_that_moved_over_1_Å": ["Si 2.3", "Ti 2.0", "Si 1.9", "Si 1.1", "Si 1.1", "Ti 1.1", "Si 1.0"], "band": [[0.0, 0.0], [0.5, 0.53], [0.8, 0.86], [0.8, 0.82], [1.0, 0.94], [1.4, 1.41], [2.0, 1.31], [2.1, 1.17], [2.2, 1.09], [2.4, 0.86], [2.6, 0.7]], "other_bands'_tops_eV": ["1.44", "1.57 (unfinished)", "1.58 (unfinished)", "3.04 (unfinished)"], "moved_with_spin": false, "rise_in_the_cell's_pressure_from_start_to_top_GPa": -0.21}}, {"cell": 2, "solution_energy_eV": {"r²SCAN": 1.91, "PBEsol": 2.12, "RPBE": 2.08}, "barrier_eV": {"r²SCAN": 1.68, "PBEsol": 1.57, "RPBE": 1.52}, "top_over_the_element_eV": {"r²SCAN": 3.59, "PBEsol": 3.69, "RPBE": 3.6}, "end_over_start_eV": {"r²SCAN": 1.38, "PBEsol": 1.3, "RPBE": 1.31}, "log10_of_the_hop's_rate_per_s": {"100 °C": {"r²SCAN": -9.8, "PBEsol": -8.3, "RPBE": -7.7, "spread": 2.1}, "400 °C": {"r²SCAN": 0.5, "PBEsol": 1.4, "RPBE": 1.7, "spread": 1.2}}, "in_r²SCAN": {"start's_distance_from_the_void_Å": 0.9, "at_the_start": {"neighbours": {"Si": {"count": 7, "shortest_Å": 2.57, "mean_Å": 2.74}, "Ti": {"count": 7, "shortest_Å": 2.62, "mean_Å": 3.17}}, "charge_e": 0.75, "volume_Å³": 6.9, "moment_μB": 0.0, "atoms_near": "Si 0.26 -0.87 -2.40; Ti -0.58 2.10 1.46; Si -2.18 -1.47 0.19; Si 1.37 -1.43 1.79; Si 1.98 -1.80 -0.81; Si 1.40 2.34 -0.71; Si 2.38 1.19 1.02; Si -2.03 1.78 -0.91; Ti -0.97 -1.53 2.45; Ti 2.60 0.40 -1.75; Ti -2.30 -0.69 -2.15; Ti 0.04 1.81 -2.74; Ti -0.38 -3.14 -1.24; Ti -3.18 0.62 1.13"}, "host_atoms_displaced_over_1_Å_at_the_start": {"Si": 1}, "rise_in_the_cell's_pressure_on_insertion_GPa": 1.71, "estimated_change_at_a_relaxed_volume_eV": {"solution_energy": -0.1, "barrier": -0.04}, "at_the_top": {"neighbours": {"Si": {"count": 4, "shortest_Å": 2.5, "mean_Å": 2.84}, "Ti": {"count": 8, "shortest_Å": 2.59, "mean_Å": 3.07}}, "charge_e": 0.7, "volume_Å³": 7.5, "moment_μB": 0.0, "atoms_near": "Si 0.70 1.50 -1.88; Si 0.93 -2.29 0.70; Ti -1.97 1.38 -0.97; Ti -0.22 -0.32 2.59; Ti 0.64 -2.12 -1.85; Ti -0.11 2.51 1.68; Ti 2.62 0.42 1.52; Si -1.95 -1.32 -1.99; Ti -1.83 -2.49 0.43; Si -2.46 1.34 1.59; Si -0.23 3.29 -0.72"}, "moving_most_across_the_top": "the guest", "at_the_end": {"neighbours": {"Si": {"count": 6, "shortest_Å": 2.56, "mean_Å": 2.79}, "Ti": {"count": 7, "shortest_Å": 2.51, "mean_Å": 2.95}}, "charge_e": 0.7, "volume_Å³": 6.7, "moment_μB": 0.0}, "jump_Å": 3.75, "neighbours_left_behind": 9, "other_atoms_that_moved_over_1_Å": ["Si 1.5", "Ti 1.1", "Ti 1.0", "Si 1.0", "Si 1.0"], "band": [[0.0, 0.0], [0.4, 0.42], [0.6, 0.62], [0.8, 1.05], [1.1, 1.1], [1.5, 0.95], [1.9, 1.04], [2.6, 1.4], [3.1, 1.54], [3.5, 1.34], [3.8, 1.25]], "other_bands'_tops_eV": ["1.54", "1.75 (unfinished)", "2.22 (unfinished)", "2.47 (unfinished)"], "moved_with_spin": false, "rise_in_the_cell's_pressure_from_start_to_top_GPa": 0.28}}, {"cell": 2, "took_the_site_of_a_host_atom": "Ti", "solution_energy_eV": {"r²SCAN": 2.26, "PBEsol": 2.45, "RPBE": 2.37}, "barrier_eV": {"r²SCAN": 1.14, "PBEsol": 1.23, "RPBE": 1.02}, "top_over_the_element_eV": {"r²SCAN": 3.4, "PBEsol": 3.68, "RPBE": 3.38}, "end_over_start_eV": {"r²SCAN": 0.44, "PBEsol": 0.53, "RPBE": 0.44}, "log10_of_the_hop's_rate_per_s": {"100 °C": {"r²SCAN": -2.5, "PBEsol": -3.7, "RPBE": -0.9, "spread": 2.8}, "400 °C": {"r²SCAN": 4.6, "PBEsol": 4.0, "RPBE": 5.5, "spread": 1.5}}, "in_r²SCAN": {"start's_distance_from_the_void_Å": 2.0, "at_the_start": {"neighbours": {"Si": {"count": 5, "shortest_Å": 2.58, "mean_Å": 2.8}, "Ti": {"count": 6, "shortest_Å": 2.74, "mean_Å": 3.05}}, "charge_e": 0.74, "volume_Å³": 7.4, "moment_μB": 0.0, "atoms_near": "Si 0.91 1.24 2.07; Si -1.78 -1.63 -1.19; Ti 1.18 1.46 -2.00; Si -1.42 0.66 -2.29; Si 1.56 -1.04 -2.08; Ti 2.28 -0.67 1.59; Ti -0.37 -2.60 1.32; Ti -2.91 0.52 0.24; Si 2.09 -2.35 -0.14; Ti -0.88 -0.35 3.04; Si -1.50 1.95 2.12; Si 0.14 3.25 0.78; Si -0.85 2.96 -1.48"}, "host_atoms_displaced_over_1_Å_at_the_start": {"Si": 1, "Ti": 1}, "rise_in_the_cell's_pressure_on_insertion_GPa": 1.84, "estimated_change_at_a_relaxed_volume_eV": {"solution_energy": -0.12, "barrier": -0.11}, "at_the_top": {"neighbours": {"Si": {"count": 6, "shortest_Å": 2.58, "mean_Å": 2.89}, "Ti": {"count": 7, "shortest_Å": 2.74, "mean_Å": 3.19}}, "charge_e": 0.75, "volume_Å³": 7.8, "moment_μB": 0.0, "atoms_near": "Si -1.80 -0.62 -1.73; Ti 2.44 0.38 1.20; Si 0.90 2.22 1.50; Si 2.44 -1.37 -0.53; Si 1.69 -0.07 -2.38; Ti -0.83 0.73 2.79; Si -1.23 -2.72 -0.52; Ti -2.65 1.66 -0.09; Si -1.17 1.62 -2.45; Ti -0.57 -2.36 2.14; Si 1.21 -0.84 2.96; Ti -3.12 -1.20 0.39; Ti 0.40 -2.23 -2.52; Ti 1.32 2.39 -2.10"}, "moving_most_across_the_top": "Ti, 3.2 Å from the guest", "at_the_end": {"neighbours": {"Si": {"count": 8, "shortest_Å": 2.63, "mean_Å": 2.91}, "Ti": {"count": 7, "shortest_Å": 2.8, "mean_Å": 3.2}}, "charge_e": 0.77, "volume_Å³": 7.4, "moment_μB": 0.0, "cell's_moment_μB": 1.1}, "jump_Å": 2.29, "neighbours_left_behind": 4, "other_atoms_that_moved_over_1_Å": ["Ti 2.6", "Si 1.4"], "band": [[0.0, 0.0], [0.1, -0.01], [0.4, 0.26], [0.9, 0.89], [1.1], [1.3, 0.78], [1.7, 0.65], [2.0, 0.53], [2.2, 0.51], [2.2, 0.48], [2.3, 0.42]], "band's_warnings": ["neb_end_point"], "other_bands'_tops_eV": ["1.43", "1.39 (unfinished)", "1.63 (unfinished)", "1.98 (unfinished)", "1.99 (unfinished)"], "moved_with_spin": false, "rise_in_the_cell's_pressure_from_start_to_top_GPa": 0.69}}, {"cell": 3, "took_the_site_of_a_host_atom": "Ti", "solution_energy_eV": {"r²SCAN": 1.15, "PBEsol": 1.55, "RPBE": 1.37}, "barrier_eV": {"r²SCAN": 2.59, "PBEsol": 2.36, "RPBE": 2.32}, "top_over_the_element_eV": {"r²SCAN": 3.74, "PBEsol": 3.91, "RPBE": 3.69}, "end_over_start_eV": {"r²SCAN": 2.52, "PBEsol": 2.31, "RPBE": 2.27}, "log10_of_the_hop's_rate_per_s": {"100 °C": {"r²SCAN": -22.0, "PBEsol": -19.0, "RPBE": -18.4, "spread": 3.6}, "400 °C": {"r²SCAN": -6.2, "PBEsol": -4.5, "RPBE": -4.2, "spread": 2.0}}, "in_r²SCAN": {"start's_distance_from_the_void_Å": 2.1, "at_the_start": {"neighbours": {"Si": {"count": 6, "shortest_Å": 2.78, "mean_Å": 2.84}, "Ti": {"count": 6, "shortest_Å": 3.02, "mean_Å": 3.16}}, "charge_e": 0.77, "volume_Å³": 7.8, "moment_μB": 0.0, "atoms_near": "Si -0.38 -1.70 2.17; Si 2.72 0.64 0.29; Si 0.73 -0.80 -2.61; Si 0.89 2.26 1.46; Si -1.20 1.18 -2.30; Si -2.77 0.74 -0.67; Ti 1.45 -0.03 2.64; Ti -1.69 -1.44 -2.09; Ti -2.69 -0.49 1.52; Ti 2.45 -1.88 -0.63; Si -1.18 1.34 2.69; Ti -0.88 3.09 -0.39; Ti 1.86 2.69 -0.90"}, "host_atoms_displaced_over_1_Å_at_the_start": {"Si": 5, "Ti": 6}, "rise_in_the_cell's_pressure_on_insertion_GPa": 2.74, "estimated_change_at_a_relaxed_volume_eV": {"solution_energy": -0.27, "barrier": -0.02}, "at_the_top": {"neighbours": {"Si": {"count": 5, "shortest_Å": 2.48, "mean_Å": 2.92}, "Ti": {"count": 7, "shortest_Å": 2.47, "mean_Å": 3.09}}, "charge_e": 0.73, "volume_Å³": 7.9, "moment_μB": 0.0, "atoms_near": "Ti 1.88 1.15 1.11; Si -1.15 -1.66 -1.44; Si -1.39 2.14 1.12; Ti -2.83 0.28 -0.22; Si 0.56 2.93 -0.28; Ti 0.98 -2.89 -0.43; Ti 2.04 -1.00 -2.08; Si 2.88 -1.14 0.51; Si 2.42 1.55 -1.39; Ti -1.48 0.09 2.87; Ti -2.05 -2.54 0.78; Si 0.96 -0.29 3.39; Si 0.35 1.93 2.98; Ti 0.35 -2.57 2.46"}, "moving_most_across_the_top": "the guest", "at_the_end": {"neighbours": {"Si": {"count": 4, "shortest_Å": 2.52, "mean_Å": 2.84}, "Ti": {"count": 7, "shortest_Å": 2.51, "mean_Å": 2.94}}, "charge_e": 0.71, "volume_Å³": 7.6, "moment_μB": 0.0}, "jump_Å": 2.47, "neighbours_left_behind": 8, "other_atoms_that_moved_over_1_Å": ["Si 2.2"], "band": [[0.0, 0.0], [0.2, 0.14], [0.4, 0.64], [0.4, 0.62], [0.3, 0.35], [0.4, 0.7], [0.2, 0.94], [0.2, 1.33], [1.1, 2.26], [1.8, 2.57], [2.5, 2.48]], "other_bands'_tops_eV": ["2.96", "3.23", "2.92 (to no well)"], "moved_with_spin": false, "rise_in_the_cell's_pressure_from_start_to_top_GPa": 0.1}}, {"cell": 3, "solution_energy_eV": {"r²SCAN": 1.82, "PBEsol": 1.85, "RPBE": 1.81}, "barrier_eV": {"r²SCAN": 1.46, "PBEsol": 1.61, "RPBE": 1.4}, "top_over_the_element_eV": {"r²SCAN": 3.29, "PBEsol": 3.46, "RPBE": 3.22}, "end_over_start_eV": {"r²SCAN": 0.7, "PBEsol": 0.91, "RPBE": 0.7}, "log10_of_the_hop's_rate_per_s": {"100 °C": {"r²SCAN": -6.9, "PBEsol": -8.8, "RPBE": -6.1, "spread": 2.7}, "400 °C": {"r²SCAN": 2.2, "PBEsol": 1.1, "RPBE": 2.6, "spread": 1.5}}, "in_r²SCAN": {"start's_distance_from_the_void_Å": 1.2, "at_the_start": {"neighbours": {"Si": {"count": 6, "shortest_Å": 2.61, "mean_Å": 2.8}, "Ti": {"count": 7, "shortest_Å": 2.72, "mean_Å": 3.06}}, "charge_e": 0.74, "volume_Å³": 7.2, "moment_μB": 0.0}, "host_atoms_displaced_over_1_Å_at_the_start": {"Si": 3, "Ti": 4}, "rise_in_the_cell's_pressure_on_insertion_GPa": 2.07, "estimated_change_at_a_relaxed_volume_eV": {"solution_energy": -0.15, "barrier": -0.09}, "at_the_top": {"neighbours": {"Si": {"count": 6, "shortest_Å": 2.54, "mean_Å": 2.88}, "Ti": {"count": 7, "shortest_Å": 2.62, "mean_Å": 3.03}}, "charge_e": 0.73, "volume_Å³": 7.3, "moment_μB": 0.0, "atoms_near": "Si 1.23 -1.73 -1.40; Si -0.19 2.60 -0.02; Ti -2.22 0.81 1.15; Ti 0.47 -2.57 0.94; Si 2.59 -1.03 0.80; Si -1.28 -1.39 2.27; Ti -1.24 0.63 -2.65; Ti 2.06 2.03 0.93; Si -2.87 -0.57 -1.05; Si -0.11 2.05 2.37; Ti 2.82 0.54 -1.26; Ti -1.26 -2.27 -1.92; Ti 0.92 -0.26 3.27; Si -2.20 2.48 -1.15"}, "moving_most_across_the_top": "Si, 2.6 Å from the guest", "at_the_end": {"neighbours": {"Si": {"count": 6, "shortest_Å": 2.63, "mean_Å": 2.84}, "Ti": {"count": 8, "shortest_Å": 2.56, "mean_Å": 3.02}}, "charge_e": 0.73, "volume_Å³": 7.0, "moment_μB": 0.0, "cell's_moment_μB": 0.6}, "jump_Å": 2.81, "neighbours_left_behind": 6, "other_atoms_that_moved_over_1_Å": ["Si 3.2", "Si 1.7", "Si 1.5", "Ti 1.0"], "band": [[0.0, 0.0], [0.1, 0.2], [0.1, 0.2], [0.2, 1.02], [0.2, 1.4], [0.5, 1.18], [0.7, 0.97], [1.1, 0.98], [1.8, 0.88], [2.4, 0.78], [2.8, 0.62]], "other_bands'_tops_eV": ["1.94 (unfinished)", "2.02 (unfinished)", "2.54 (unfinished)", "2.80 (unfinished)", "2.84 (unfinished)"], "moved_with_spin": false, "rise_in_the_cell's_pressure_from_start_to_top_GPa": 0.54}}], "run_times": ["a search for paths on the learned potential PET-MAD-S 1.6 (109 atoms): 4,407 s on 16 vCPUs (AMD EPYC).", "r²SCAN relaxations and elastic bands in our DFT code, for a guest in a void, 14 runs (109 atoms): 26 to 111 s each on one H100.", "searches for saddles and their ends with a learned potential, and not DFT, 7 runs (109 atoms): 12 to 92 s each on one shared H100.", "searches for lower electronic states, and single points in r²SCAN, PBEsol and RPBE, in our DFT code, 8 runs (108 to 109 atoms): 35 to 150 s each on one H100.", "a search for paths on the learned potential PET-MAD-S 1.6 (109 atoms): 1,976 s on 4 vCPUs (AMD EPYC).", "r²SCAN relaxation of an element's crystal in our DFT code (1 atoms): 8 s on 8 vCPUs (AMD EPYC).", "PBEsol relaxation of an element's crystal in our DFT code (1 atoms): 6 s on 8 vCPUs (AMD EPYC).", "RPBE relaxation of an element's crystal in our DFT code (1 atoms): 7 s on 8 vCPUs (AMD EPYC).", "searches for lower electronic states, and single points in r²SCAN, PBEsol and RPBE, in our DFT code, 2 runs (108 atoms): 31 to 33 s each on one H200."]}